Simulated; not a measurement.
{"formula": "ScAuGa2", "space_group": "P4/mmm", "property": "electric field gradients and quadrupole couplings", "method": {"name": "r²SCAN", "program": "dft", "known_error": "These runs use's own PAW data, which differ from the ground state's."}, "notes": ["The gradients are for atoms at rest. Vzz is the tensor's principal value of largest size. A coupling is the size of eQVzz/h, for the isotope's tabulated quadrupole moment Q (Stone, IAEA, INDC(NDS)-0833, 2021).", "Spin–orbit coupling is left out, which can move the gradients at and beside Au. In our tests it moved some heavy elements' by next to nothing, and Bi's in Bi₂Se₃ by over half."], "caution": "Some of these results are doubtful; see the notes after them.", "structure": {"cell": {"a": 4.119, "c": 4.085}, "sites": [["Sc", "1a", 0, 0, 0], ["Au", "1c", 0.5, 0.5, 0], ["Ga", "2e", 0, 0.5, 0.5]], "relaxed_in": "r²SCAN", "starting_structure": "a calculated one from the Alexandria database"}, "values": {"sites": {"Sc": {"Vzz_1e21_V_per_m2": 0.39, "asymmetry": 0.0, "isotope": "45Sc", "quadrupole_coupling_size_MHz": 2.06, "highest_NQR_line_MHz": 0.442}, "Au": {"Vzz_1e21_V_per_m2": 3.66, "asymmetry": 0.0, "Vzz_axis": "along c", "isotope": "197Au", "quadrupole_coupling_size_MHz": 48.4, "highest_NQR_line_MHz": 24.2}, "Ga": {"Vzz_1e21_V_per_m2": 6.52, "asymmetry": 0.25, "isotope": "69Ga", "quadrupole_coupling_size_MHz": 26.9, "highest_NQR_line_MHz": 13.6}}}, "ground_state": {"method": "r²SCAN", "program": "dft", "energy_above_hull_meV_per_atom": 52, "magnetic_order": "none"}, "notes_on_the_results": {"notes": ["By Löwdin's projections in the DFT code, Au's d orbitals hold 9.55 electrons, and dxy + dx²−y² − (dxz + dyz)/2 − dz² is −0.03, with z along the axis of Vzz. These counts move charge from anions to cations, so they compare only between sites with like neighbours, and to about 0.03 electron. A positive imbalance makes Vzz more positive, but uneven p orbitals, which aren't counted, often outweigh it.", "The gradient at Au is less sure than the known error says. Those of linear gold(I) were 11 to 38% too small, and those of square-planar gold(III) up to 1.9 mm/s off, most of all where the measured one is near zero.", "At Sc and Ga, a coarser mesh of k-points may change the gradient by up to a quarter, or by 0.04 × 10²¹ V/m² where it is small.", "The remaining notes are on the crystal's structure and ground state.", "Another structure of this formula, one from Alexandria in space group Cmcm, lies 48 meV per atom below the crystal."]}, "run_times": {"this_property": ["r²SCAN single point with electric field gradients (4 atoms, 13,718 k-points): 45 s on 4 vCPUs (Intel Xeon).", "r²SCAN single point with electric field gradients on a coarser k-mesh as a check (4 atoms, 5,488 k-points): 40 s on 4 vCPUs (Intel Xeon).", "r²SCAN single point (4 atoms, 3,042 k-points): 22 s on 4 vCPUs (AMD EPYC).", "Together these used 7.1 vCPU-minutes."]}}